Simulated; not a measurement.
{"formula": "FeGaAl", "space_group": "Pmmm", "property": "surface energy and work function", "of": {"face": "(0 1 1)", "terminations": ["GaAl, with Fe at 1.49 Å beneath it as cut", "Fe, with GaAl at 1.49 Å beneath it as cut"]}, "method": {"name": "r²SCAN on a slab", "program": "dft", "known_error": "In our r²SCAN tests on four faces of Fe and Ni, work functions were 0.25 to 1.0 eV too low, and Fe's mean surface energy matched measurement; other magnets' are untested."}, "notes": ["The slab was started in the crystal's magnetic order, and no other was tried at the face.", "The surface stress is rough: in our test on one face of a metal, it went from 0.8 to 1.9 N/m with the mesh and the thickness.", "The moments are sizes, for each element's outermost atoms, however deep those lie. Each is within a sphere whose radius is about 0.4 of its atom's shortest bond, so a change in that bond at the face changes the value by that alone.", "The cut breaks 12.9 Fe–Al (2.49 Å), 12.9 Fe–Ga (2.47 Å) and 12.9 Ga–Al (2.99 Å) bonds per nm², for the two new faces together.", "The slab's two sides differ, so its energy and stress are their means, and any pair of numbers is in the order of the terminations.", "The slab is bare and stoichiometric. A learned potential (PET-OMat) chose its cut and starting positions, from which r²SCAN relaxed it, with its middle held. A reconstruction may have been missed, and no other thickness was tried.", "The remaining notes are on the crystal's structure and ground state.", "r²SCAN puts the magnetic metals Cr, Fe and Co too low in energy beside many of their compounds, so one that has been made can seem unstable, most of all where that element is among its competing phases.", "r²SCAN can give a metal moments that are too large, or that the real one lacks, and can choose the wrong order."], "values": {"mean_surface_energy_J_per_m2": 1.87, "work_function_eV": [3.98, 4.09], "mean_tensile_surface_stress_averaged_over_directions_N_per_m": -0.4, "outer_atoms_move_out_from_slab_middle_A": [{"Ga": -0.16, "Al": -0.09}, {"Fe": -0.11}], "moment_within_spheres_of_topmost_atoms_μB": [{"Fe": 2.2}, {"Fe": 2.7}], "their_moment_within_spheres_in_the_crystal_μB": [{"Fe": 1.92}, {"Fe": 1.92}]}, "structure": {"cell": {"a": 2.6, "b": 4.206, "c": 4.24}, "sites": [["Fe", "1a", 0, 0, 0], ["Ga", "1f", 0.5, 0.5, 0], ["Al", "1d", 0.5, 0, 0.5]], "relaxed_in": "r²SCAN", "starting_structure": "a calculated one from the Alexandria database", "slab": {"atoms": 18, "thickness_A": 17.9, "surface_cell": {"a": 2.6, "b": 5.97, "gamma": 90.0}}}, "ground_state": {"method": "r²SCAN", "program": "dft", "energy_above_hull_meV_per_atom": 12, "magnetic_order": "antiferromagnetic"}, "notes_on_the_results": {"notes": ["Another cut of this face gives 1.8 J/m²."]}, "run_times": {"this_property": ["The learned potential PET-OMat, first guess at the structure, which DFT may not use (6 atoms): 10 s on 4 vCPUs (Intel Xeon).", "The learned potential PET-OMat, screening and relaxations of candidate slabs, 3 runs (at most 96 atoms): from 44 s (1 face) to 3.3 min (13 faces) on 16 vCPUs, summing to 5.0 min.", "r²SCAN relaxation in a fixed cell, 6 runs (spin-polarised, cell with vacuum): from 34 s (24 atoms, 70 k-points, 4 steps) to 2.4 min (48 atoms, 42 k-points, 5 steps) on 16 vCPUs (AMD EPYC), summing to 7.8 min.", "r²SCAN single point, 8 runs (spin-polarised): from 18 s (6 atoms, 2,310 k-points) to 2.6 min (48 atoms, 84 k-points, cell with vacuum) on 16 vCPUs (AMD EPYC), summing to 8.8 min.", "r²SCAN single point, 3 runs (spin-polarised): from 29 s (6 atoms, 2,352 k-points) to 83 s (12 atoms, 1,344 k-points) on 4 vCPUs, summing to 2.6 min.", "Together these used 6.0 vCPU-hours.", "These runs were for 6 cuts of its faces together."]}}